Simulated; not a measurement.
{"formula": "YAu3Zn2", "space_group": "P6_3/mmc", "property": "Bader charges", "method": {"name": "r²SCAN, with Bader's analysis of the density", "program": "our DFT code", "known_error": "In our tests on over 100 crystals, our DFT code's and VASP's mean charges of an element differed by 0.01 e in the median, and by about 0.3 e at most, in perchlorates, where our DFT code's match a calculation with all the electrons."}, "notes": ["Sites are numbered by element in the order of the structure's list, and are given only where an element's atoms differ by 0.05 e or more.", "A Bader charge is not an oxidation state: in a salt it's usually smaller, and in an alloy it also counts how the atoms share the space.", "Our own script averages the atoms' charges, and gives any maximum of the density on a bond between two like atoms of a non-metal or metalloid to those atoms.", "Electrons between the atoms, as in an electride, count as an atom's unless the density has a maximum there.", "The values leave out spin–orbit coupling."], "values": {"mean_charges_e": {"Y": 1.85, "Au": -0.9, "Zn": 0.42}, "charges_of_unlike_sites_e": {"Au1": -0.63, "Au2": -1.03}, "mean_basin_volumes_Å3": {"Y": 15.1, "Au": 22.9, "Zn": 13.7}}, "structure": {"cell": {"a": 4.465, "c": 12.87}, "sites": [["Y", "2b", 0, 0, 0.25], ["Au", "2a", 0, 0, 0], ["Au", "4f", "1/3", "2/3", 0.1303], ["Zn", "4f", "1/3", "2/3", 0.5806]], "relaxed_in": "r²SCAN", "starting_structure": "a calculated one from the Alexandria database"}, "ground_state": {"method": "r²SCAN", "program": "our DFT code", "energy_above_hull_meV_per_atom": 10, "magnetic_order": "none"}, "run_times": {"this_property": ["Our DFT code, r²SCAN single point with Bader charges (12 atoms, 484 k-points): 35 s on 4 vCPUs (AMD EPYC)."]}}